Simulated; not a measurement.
{"series": "Ions by the loss of I from SnClIₙ, in the gas", "what_changes": "the number of I ligands, n", "about": "These values are gathered from the members' own records, and the series may have further members that aren't given here. A pair of members is compared in the methods that have both. The methods disagree on it if two put it in opposite orders, each by more than any stated margin, and it's otherwise too close to tell if one is within that margin. Signs are counted likewise. A percentage is null where the mean size is within the margin. Agreement between methods doesn't show that they're right.", "quantities": [{"quantity": "the threshold at 0 K of dissociative attachment, with the electron on what is lost, in eV", "methods_and_checks": ["A threshold is the least energy that an electron has to bring for the parts at rest, with no barrier or resonance calculated, and a negative one means that the step gives out energy. Single points in PySCF, in a triple-zeta basis with diffuse functions (quadruple zeta for CCSD(T)), on ωB97X-D3(BJ) structures, with a shared spin–orbit shift and, unless the value is vertical, zero-point energy. A member may never have been made. Each ion has the lowest form that any start reached. Other isomers weren't searched for, and may lie lower. Thresholds of attachment aren't checked against measurements."], "members": [{"member": "e⁻ + SnClI → SnCl + I⁻", "ωB97M-V": -0.34, "PBE0-D3(BJ)": -0.21, "r²SCAN-D4": -0.25, "B2GP-PLYP-D3(BJ)": -0.14, "CCSD(T)": -0.29}, {"member": "e⁻ + SnClI2 → SnClI + I⁻", "ωB97M-V": -2.08, "PBE0-D3(BJ)": -1.93, "r²SCAN-D4": -1.93, "B2GP-PLYP-D3(BJ)": -2.0, "CCSD(T)": -2.1}, {"member": "e⁻ + SnClI3 → SnClI2 + I⁻", "ωB97M-V": -0.69, "PBE0-D3(BJ)": -0.67, "r²SCAN-D4": -0.8, "B2GP-PLYP-D3(BJ)": -0.58, "CCSD(T)": -0.64}], "agreement": {"margin": 0.05, "all methods": {"on_each_member's_sign": {"agree": 3, "disagree": 0}, "on_each_pair's_order": {"agree": 3, "disagree": 0}}, "PBE0-D3(BJ) against ωB97M-V": {"on_each_member's_sign": {"agree": 3, "disagree": 0}, "on_each_pair's_order": {"agree": 3, "disagree": 0}, "mean_difference": 0.1, "mean_absolute_difference_as_percent_of_the_mean_size": 9.6, "mean_absolute_difference_in_changes_between_members_as_percent_of_their_mean_size": 7.5}, "r²SCAN-D4 against ωB97M-V": {"on_each_member's_sign": {"agree": 3, "disagree": 0}, "on_each_pair's_order": {"agree": 3, "disagree": 0}, "mean_difference": 0.0433, "mean_absolute_difference_as_percent_of_the_mean_size": 11.3, "mean_absolute_difference_in_changes_between_members_as_percent_of_their_mean_size": 14.9}, "B2GP-PLYP-D3(BJ) against ωB97M-V": {"on_each_member's_sign": {"agree": 3, "disagree": 0}, "on_each_pair's_order": {"agree": 3, "disagree": 0}, "mean_difference": 0.13, "mean_absolute_difference_as_percent_of_the_mean_size": 12.5, "mean_absolute_difference_in_changes_between_members_as_percent_of_their_mean_size": 6.9}, "CCSD(T) against ωB97M-V": {"on_each_member's_sign": {"agree": 3, "disagree": 0}, "on_each_pair's_order": {"agree": 3, "disagree": 0}, "mean_difference": 0.0267, "mean_absolute_difference_as_percent_of_the_mean_size": 3.9, "mean_absolute_difference_in_changes_between_members_as_percent_of_their_mean_size": 4.0}}}, {"quantity": "the threshold at 0 K of dissociative ionisation, in eV", "methods_and_checks": ["A threshold is the least energy that an electron has to bring for the parts at rest, with no barrier or resonance calculated, and a negative one means that the step gives out energy. Single points in PySCF, in a triple-zeta basis with diffuse functions (quadruple zeta for CCSD(T)), on ωB97X-D3(BJ) structures, with a shared spin–orbit shift and, unless the value is vertical, zero-point energy. A member may never have been made. Each ion has the lowest form that any start reached. Other isomers weren't searched for, and may lie lower. The check that follows covers only the members that are marked as within it. On 16 measured thresholds of dissociative ionisation (of halomethanes, three hydrides and three carbonyls), ωB97M-V is off by a mean of 0.25 eV (2.1%), which passes the limit of 3% that was set beforehand, as do its trends."], "members": [{"member": "e⁻ + SnClI → SnCl⁺ + I + 2 e⁻", "ωB97M-V": 9.74, "PBE0-D3(BJ)": 9.95, "r²SCAN-D4": 10.0, "B2GP-PLYP-D3(BJ)": 9.9, "CCSD(T)": 9.81}, {"member": "e⁻ + SnClI2 → SnClI⁺ + I + 2 e⁻", "ωB97M-V": 10.01, "PBE0-D3(BJ)": 10.16, "r²SCAN-D4": 10.2, "B2GP-PLYP-D3(BJ)": 10.08, "CCSD(T)": 10.07}, {"member": "e⁻ + SnClI3 → SnClI2⁺ + I + 2 e⁻", "ωB97M-V": 10.23, "PBE0-D3(BJ)": 10.28, "r²SCAN-D4": 10.26, "B2GP-PLYP-D3(BJ)": 10.26, "CCSD(T)": 10.21}], "agreement": {"margin": 0.05, "all methods": {"on_each_member's_sign": {"agree": 3, "disagree": 0}, "on_each_pair's_order": {"agree": 3, "disagree": 0}}, "PBE0-D3(BJ) against ωB97M-V": {"on_each_member's_sign": {"agree": 3, "disagree": 0}, "on_each_pair's_order": {"agree": 3, "disagree": 0}, "mean_difference": 0.137, "mean_absolute_difference_as_percent_of_the_mean_size": 1.4, "mean_absolute_difference_in_changes_between_members_as_percent_of_their_mean_size": 32.7}, "r²SCAN-D4 against ωB97M-V": {"on_each_member's_sign": {"agree": 3, "disagree": 0}, "on_each_pair's_order": {"agree": 3, "disagree": 0}, "mean_difference": 0.16, "mean_absolute_difference_as_percent_of_the_mean_size": 1.6, "mean_absolute_difference_in_changes_between_members_as_percent_of_their_mean_size": 46.9}, "B2GP-PLYP-D3(BJ) against ωB97M-V": {"on_each_member's_sign": {"agree": 3, "disagree": 0}, "on_each_pair's_order": {"agree": 3, "disagree": 0}, "mean_difference": 0.0867, "mean_absolute_difference_as_percent_of_the_mean_size": 0.9, "mean_absolute_difference_in_changes_between_members_as_percent_of_their_mean_size": 26.5}, "CCSD(T) against ωB97M-V": {"on_each_member's_sign": {"agree": 3, "disagree": 0}, "on_each_pair's_order": {"agree": 3, "disagree": 0}, "mean_difference": 0.0367, "mean_absolute_difference_as_percent_of_the_mean_size": 0.5, "mean_absolute_difference_in_changes_between_members_as_percent_of_their_mean_size": 18.4}}}, {"quantity": "the threshold at 0 K of dissociative attachment, with the electron on what remains, in eV", "methods_and_checks": ["A threshold is the least energy that an electron has to bring for the parts at rest, with no barrier or resonance calculated, and a negative one means that the step gives out energy. Single points in PySCF, in a triple-zeta basis with diffuse functions (quadruple zeta for CCSD(T)), on ωB97X-D3(BJ) structures, with a shared spin–orbit shift and, unless the value is vertical, zero-point energy. A member may never have been made. Each ion has the lowest form that any start reached. Other isomers weren't searched for, and may lie lower. Thresholds of attachment aren't checked against measurements."], "members": [{"member": "e⁻ + SnClI → SnCl⁻ + I", "ωB97M-V": 1.28, "PBE0-D3(BJ)": 1.38, "r²SCAN-D4": 1.31, "B2GP-PLYP-D3(BJ)": 1.47, "CCSD(T)": 1.28}, {"member": "e⁻ + SnClI2 → SnClI⁻ + I", "ωB97M-V": -0.95, "PBE0-D3(BJ)": -0.74, "r²SCAN-D4": -0.74, "B2GP-PLYP-D3(BJ)": -0.8, "CCSD(T)": -0.93}, {"member": "e⁻ + SnClI3 → SnClI2⁻ + I", "ωB97M-V": -1.72, "PBE0-D3(BJ)": -1.55, "r²SCAN-D4": -1.62, "B2GP-PLYP-D3(BJ)": -1.61, "CCSD(T)": -1.67}], "agreement": {"margin": 0.05, "all methods": {"on_each_member's_sign": {"agree": 3, "disagree": 0}, "on_each_pair's_order": {"agree": 3, "disagree": 0}}, "PBE0-D3(BJ) against ωB97M-V": {"on_each_member's_sign": {"agree": 3, "disagree": 0}, "on_each_pair's_order": {"agree": 3, "disagree": 0}, "mean_difference": 0.16, "mean_absolute_difference_as_percent_of_the_mean_size": 12.2, "mean_absolute_difference_in_changes_between_members_as_percent_of_their_mean_size": 3.7}, "r²SCAN-D4 against ωB97M-V": {"on_each_member's_sign": {"agree": 3, "disagree": 0}, "on_each_pair's_order": {"agree": 3, "disagree": 0}, "mean_difference": 0.113, "mean_absolute_difference_as_percent_of_the_mean_size": 8.6, "mean_absolute_difference_in_changes_between_members_as_percent_of_their_mean_size": 6.0}, "B2GP-PLYP-D3(BJ) against ωB97M-V": {"on_each_member's_sign": {"agree": 3, "disagree": 0}, "on_each_pair's_order": {"agree": 3, "disagree": 0}, "mean_difference": 0.15, "mean_absolute_difference_as_percent_of_the_mean_size": 11.4, "mean_absolute_difference_in_changes_between_members_as_percent_of_their_mean_size": 2.7}, "CCSD(T) against ωB97M-V": {"on_each_member's_sign": {"agree": 3, "disagree": 0}, "on_each_pair's_order": {"agree": 3, "disagree": 0}, "mean_difference": 0.0233, "mean_absolute_difference_as_percent_of_the_mean_size": 1.8, "mean_absolute_difference_in_changes_between_members_as_percent_of_their_mean_size": 1.7}}}]}